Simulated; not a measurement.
{"formula": "Sc4AsPSe2", "space_group": "P2/m", "property": "plasma frequency and Fermi velocity", "method": {"name": "r²SCAN", "program": "The DFT code and BoltzTraP2 26.3.1", "known_error": "In our tests on 28 metals, its plasma frequencies missed the measured ones by 13% in the median and were mostly too high, most of all in the magnets Fe and FeSn, at 1.7 and 2.6 times the measured."}, "notes": ["BoltzTraP2 interpolated the bands from 7514 irreducible k-points. The sums over the Fermi surface are at 300 K, without spin–orbit coupling. The plasma frequency is Drude's, unscreened. All electrons are taken to have one mean free path λ, which isn't calculated. Correlations that make electrons heavier are left out."], "values": {"plasma_frequency_eV": 4.23, "rms_fermi_velocity_1e5_m_per_s": 5.74, "resistivity_times_mean_free_path_1e-16_ohm_m2": 16.4, "lowest_plasma_frequency_eV": 3.55, "highest_plasma_frequency_eV": 4.58, "resistivity_times_mean_free_path_along_best_axis_1e-16_ohm_m2": 14.2, "resistivity_times_mean_free_path_along_worst_axis_1e-16_ohm_m2": 22.7}, "structure": {"cell": {"a": 6.629, "b": 3.824, "c": 6.706, "beta": 109.19}, "sites": [["Sc", "2m", 0.2633, 0, 0.7718], ["Sc", "2n", 0.2502, 0.5, 0.2318], ["As", "1a", 0, 0, 0], ["P", "1e", 0.5, 0.5, 0], ["Se", "1f", 0, 0.5, 0.5], ["Se", "1g", 0.5, 0, 0.5]], "relaxed_in": "r²SCAN", "starting_structure": "a calculated one from the Alexandria database"}, "ground_state": {"method": "r²SCAN", "program": "dft", "energy_above_hull_meV_per_atom": 11, "magnetic_order": "none"}, "notes_on_the_results": {"notes": ["The plasma frequency is 4.58 eV along b, 4.47 at 2° from a and 3.55 at 2° from the normal to the ab plane, with a root mean square of 4.23. On their own k-mesh, these sums have 0.42 states per eV and atom at the Fermi level.", "The resistivity times λ is 14.2 × 10⁻¹⁶ Ω m² along b, 14.7 along a and 22.7 normal to the ab plane, with a harmonic mean of 16.4."]}, "run_times": {"this_property": ["r²SCAN single point with band energies, 12 runs (8 atoms, 250 k-points): from 7 s (bands at 320 k-points) to 40 s (bands at 2,505 k-points) on 16 vCPUs (AMD EPYC), summing to 3.9 min.", "BoltzTraP2, band interpolation and Boltzmann transport, 4 runs (8 atoms, 4 bands): from 3 s (134 irreducible k-points) to 34 s (2,610 irreducible k-points) on 4 vCPUs (AMD EPYC), summing to 45 s.", "BoltzTraP2, band interpolation and Boltzmann transport (8 atoms, 4 bands, 7,514 irreducible k-points): 2.1 min on 32 vCPUs (AMD EPYC).", "Together these used 2.2 vCPU-hours."]}}